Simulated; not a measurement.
{"formula": "ScZnGa5", "space_group": "P4/mmm", "property": "electric field gradients and quadrupole couplings", "method": {"name": "r²SCAN", "program": "dft", "known_error": "In our tests on 74 crystals, 83 quadrupole couplings of various elements lay typically 10% from the measured ones, and within 25% four times in five, though small ones can be far off."}, "notes": ["The gradients are for atoms at rest. Vzz is the tensor's principal value of largest size. A coupling is the size of eQVzz/h, for the isotope's tabulated quadrupole moment Q (Stone, IAEA, INDC(NDS)-0833, 2021). A site's number counts its element's sites in the structure's order."], "caution": "Some of these results are doubtful; see the notes after them.", "structure": {"cell": {"a": 4.291, "c": 6.682}, "sites": [["Sc", "1a", 0, 0, 0], ["Zn", "1b", 0, 0, 0.5], ["Ga", "1c", 0.5, 0.5, 0], ["Ga", "4i", 0, 0.5, 0.2888]], "relaxed_in": "r²SCAN", "starting_structure": "a calculated one from the Alexandria database"}, "values": {"sites": {"Sc": {"Vzz_1e21_V_per_m2": -0.58, "asymmetry": 0.0, "isotope": "45Sc", "quadrupole_coupling_size_MHz": 3.09, "highest_NQR_line_MHz": 0.663}, "Zn": {"Vzz_1e21_V_per_m2": 0.74, "asymmetry": 0.0, "isotope": "67Zn", "quadrupole_coupling_size_MHz": 2.19, "highest_NQR_line_MHz": 0.657}, "Ga1": {"Vzz_1e21_V_per_m2": 4.63, "asymmetry": 0.0, "Vzz_axis": "along c", "isotope": "69Ga", "quadrupole_coupling_size_MHz": 19.1, "highest_NQR_line_MHz": 9.56}, "Ga2": {"Vzz_1e21_V_per_m2": 7.15, "asymmetry": 0.05, "Vzz_axis": "at right angles to c", "isotope": "69Ga", "quadrupole_coupling_size_MHz": 29.6, "highest_NQR_line_MHz": 14.8}}}, "ground_state": {"method": "r²SCAN", "program": "dft", "energy_above_hull_meV_per_atom": 89, "magnetic_order": "none"}, "notes_on_the_results": {"notes": ["By Löwdin's projections, Ga1's p orbital along the axis of Vzz holds 0.62 electrons, and the two across it 0.75 each on average; Ga2's p orbital along the axis of Vzz holds 0.58 electrons, and the two across it 0.81 each on average. These counts move charge from anions to cations, so they compare only between sites with like neighbours, and to about 0.03 electron. In our tests such counts followed large changes of a gradient, but not always those of about 10%.", "At Sc and Zn, a coarser mesh of k-points may change the gradient by up to a quarter, or by 0.04 × 10²¹ V/m² where it is small."]}, "run_times": {"this_property": ["r²SCAN single point with electric field gradients (7 atoms, 3,136 k-points): 14 s on 16 vCPUs (Intel Xeon).", "r²SCAN single point with electric field gradients (7 atoms, 1,536 k-points): 35 s on 4 vCPUs (Intel Xeon).", "r²SCAN single point (7 atoms, 720 k-points): 18 s on 4 vCPUs (Intel Xeon).", "Together these used 7.3 vCPU-minutes."]}}